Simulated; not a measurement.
{"formula": "La2O3", "space_group": "Ia-3", "property": "a dopant's or impurity's charge states, levels and formation energy", "of": {"defect": "P on La's site", "site": ["La", "8a", 0, 0, 0]}, "series": ["Guests on La's site in La2O3 (Ia-3)", "P on La's site in different crystals"], "results": {"r²SCAN": {"method": {"name": "r²SCAN supercell at one k-point, searched from several starting structures in PBEsol, corrected for its size, and set against HSE06's band edges, with the energies of the states that are stable or nearly so from a larger supercell of 160 atoms", "program": "VASP 6.6.1 for the supercells and the alignment of the band edges, and our DFT code for the host's permittivities, gap in HSE06 and competing phases, with our own scripts for the search, the relaxations and the size correction", "known_error": "As it's run here, against 16 measured levels of s and p elements on a site (12 in Si or Ge), this method was 0.09 eV off on average, or 7% of the gap (34% at worst), where guessing mid-gap is 31% off. That passed our mark. It gave no value for 2 more. The tests of the method as it's run here weren't blind: the calculation, and our rules for which values count, were refined after results on those cases had been seen, though nothing was fitted to them. Formation energies were checked only for 8 interstitial 3d metals in Si, and were 0.43 eV (16%) from measured ones on average, and mostly too low.", "formation_energies": "They are VASP's, all lowered by 0.10 eV, which is our DFT code's difference from it on single points at a charge of +2, each with its own elements. That is because VASP's PAW files here are lighter."}, "values": {"host_band_gap_in_HSE06_eV": 4.92, "stable_charges": [2, 0], "further_charges_may_be_stable": true, "transition_levels": [{"charges": "+2/0", "above_valence_band_eV": 3.28, "below_conduction_band_eV": 1.64}], "formation_energy_with_fermi_level_at_valence_band_top_eV": {"+2": -3.25, "+1": 0.65, "0": 3.31}, "formation_energy_with_fermi_level_in_mid_gap_eV": 1.67, "growth_for_these_energies": {"favours_the_defect": "most", "chemical_potentials_from_elements_at_0_K_eV": {"P": -0.62, "La": -3.02}, "in_equilibrium_with": ["solid La₄P₃O₄ (structure by analogy)", "solid La₃O₃(PO₄) from the Materials Project"]}}, "bader_charges": {"method": "Bader's partition of r²SCAN's density in our DFT code, on VASP's structures and spins, in units of e. They are usually much smaller than formal charges.", "by_the_cell's_charge": {"+2": {"guest": 3.85, "atom_that_it_replaces": 2.11, "nearest_neighbours": [{"element": "O", "count": 4, "mean_charge": -1.57, "in_the_perfect_crystal": -1.4}]}, "0": {"guest": 2.28, "atom_that_it_replaces": 2.11, "nearest_neighbours": [{"element": "O", "count": 3, "mean_charge": -1.54, "in_the_perfect_crystal": -1.4}]}}}, "second_code": {"method": "Our DFT code repeated the stable states in r²SCAN as single points on VASP's structures and spins, with its own PAW files and its own energies of the elements. It then searched each for a lower electronic state, with the spin free and the atoms held. The structures, the band edges, any change in a larger supercell and any hydrogen-like estimate are taken from the first calculation, so those aren't checked.", "levels_above_valence_band": {"(+2/0)": {"VASP_eV": 3.28, "dft_eV": 3.3, "difference_as_percent_of_the_gap": 0.3}}, "formation_energy_from_the_elements_in_mid_gap": {"VASP_eV": 4.18, "dft_eV": 4.08, "difference_as_percent": -2.4}, "search_by_charge": {"+2": "It found no state more than 0.05 eV lower.", "0": "It found no state more than 0.05 eV lower."}}, "g0w0": {"method": "Our DFT code ran G₀W₀ from r²SCAN, without spin–orbit coupling, on the host's own cell, with a k-mesh of 2×2×2, and on the defect's closed shells, with the supercell's 80 sites and one k-point. A closed shell's quasiparticle gives the level with the atoms held, and our own code corrects that for the cell's size, taking its charge as a point. VASP's energy of the relaxation that follows is added where an electron leaves, and subtracted where one arrives. A level that takes several electrons at once is the mean of its steps. These levels weren't converged in the cell's size or checked against measurements, and a d or f level can depend strongly on the functional from which G₀W₀ starts.", "host's_gap_eV": 5.26, "levels": {"(+2/0)": {"r²SCAN's_level_as_percent_of_HSE06's_gap": 67, "G₀W₀'s_level_above_its_valence_band_eV": 3.53, "as_percent_of_its_gap": 67, "steps": [{"from_charge": 2, "to_charge": 1, "G₀W₀'s_level_with_the_atoms_held_eV": 4.93, "r²SCAN's_relaxation_energy_eV": 0.6, "change_in_a_larger_supercell_eV": -0.05}, {"from_charge": 0, "to_charge": 1, "G₀W₀'s_level_with_the_atoms_held_eV": 1.15, "r²SCAN's_relaxation_energy_eV": 1.61, "change_in_a_larger_supercell_eV": 0.03}]}}}}, "HSE06": {"method": {"name": "HSE06 supercell at one k-point, with the atoms relaxed from where r²SCAN left them after a search in PBEsol, and corrected for its size, with r²SCAN's changes of energy in a larger supercell of 160 atoms", "program": "Our DFT code, after the semilocal runs in VASP 6.6.1, with our own scripts for the search, the relaxations and the size correction", "known_error": "As it's run here, against 18 measured levels of s and p elements on a site (13 in Si or Ge), this method was 0.08 eV off on average, or 9% of the gap (36% at worst), and mostly too high, where guessing mid-gap is 32% off. That passed our mark. The tests of the method as it's run here weren't blind: the calculation, and our rules for which values count, were refined after results on those cases had been seen, though nothing was fitted to them."}, "values": {"host_band_gap_eV": 4.94, "stable_charges": [2, 0], "further_charges_may_be_stable": true, "transition_levels": [{"charges": "+2/0", "above_valence_band_eV": 3.38, "below_conduction_band_eV": 1.57}]}}, "DD-RSH-CAM": {"method": {"name": "DD-RSH-CAM supercell at one k-point, with the atoms relaxed from where r²SCAN left them after a search in PBEsol, and corrected for its size, with r²SCAN's changes of energy in a larger supercell of 160 atoms", "program": "Our DFT code, after the semilocal runs in VASP 6.6.1, with our own scripts for the search, the relaxations and the size correction", "known_error": "As it's run here, against 16 measured levels of s and p elements on a site (13 in Si or Ge), this method was 0.10 eV off on average, or 10% of the gap (42% at worst), and mostly too high, where guessing mid-gap is 31% off. That passed our mark. It gave no value for 2 more. The tests of the method as it's run here weren't blind: the calculation, and our rules for which values count, were refined after results on those cases had been seen, though nothing was fitted to them."}, "values": {"host_band_gap_eV": 6.22, "stable_charges": [2, 0], "further_charges_may_be_stable": true, "transition_levels": [{"charges": "+2/0", "above_valence_band_eV": 4.44, "below_conduction_band_eV": 1.77}]}}}, "agreement": "The functionals r²SCAN, HSE06 and DD-RSH-CAM agree that this defect can turn positive (a donor level), and that it is stable at a charge of +2 and 0. A level counts here however deep it is, and needn't dope the crystal. Further charges may be stable in each. The one level that can be compared is (+2/0): r²SCAN, HSE06 and DD-RSH-CAM put it 67%, 68% and 71% of the way up their gaps, and differ by 4% of the gap. These results aren't independent: the hybrids start from r²SCAN's structures and spins, or from each other's, and try no other charge, and r²SCAN takes HSE06's band edges.", "formation_energy_from_the_elements_in_mid_gap": {"about": "The guest comes from its element at 0 K, and any atom that it replaces returns to its own, so no compound limits their chemical potentials. The Fermi level is in the middle of HSE06's gap, and each method has its own lowest charge there. The elements have r²SCAN's structures and magnetic orders in each method, but for weak moments and moves worth under 0.05 eV, and any change that r²SCAN found in a larger supercell is added in each. Unless it's noted otherwise, the r²SCAN and rev-vdW-DF2 values are VASP's, shifted by our DFT code's difference from it on single points in r²SCAN. The HSE06 value comes from the same code and supercells as its levels, with no dispersion forces. The rev-vdW-DF2 value comes from single points in VASP on r²SCAN's structures and spins, at each charge within 0.5 eV of the lowest in r²SCAN. HSE06's and rev-vdW-DF2's formation energies haven't been checked against measurements. HSE06's value rests on elemental La, and a hybrid is poorly suited to a metal with partly filled d bands.", "r²SCAN": {"program": "VASP, shifted towards our DFT code", "charge": 2, "energy_eV": 4.08}, "HSE06": {"program": "our DFT code", "charge": 2, "energy_eV": 3.61, "by_charge_with_fermi_level_at_valence_band_top_eV": {"+2": -1.34, "0": 5.42}}, "rev-vdW-DF2": {"program": "VASP, shifted towards our DFT code", "charge": 2, "energy_eV": 4.65}, "agreement": {"on_the_sign": "they agree", "spread_eV": 1.04, "spread_as_percent_of_the_mean_size": 25}}, "explaining_quantities": {"about": "These are for the first supercell, and the charges that came out stable, except those whose energy is only an estimate. Each functional relaxes from the last one's structure, and stops once it's predicted to gain under 8 meV more (16 in r²SCAN, after its first step), so distances may be a few hundredths of an Å off its own minimum, or still the last one's. One k-point can split bonds that should be equal, by as much as 6% for a soft centre in a narrow gap, and so a splitting of that size doesn't show a real distortion. A guest's move off its site may be false too. Orbitals are Kohn–Sham ones at the supercell's one k-point, which misses the band edges, and count from that functional's own valence-band top with no correction for the cell's charge, so they aren't transition levels. The nearest atoms needn't all be bonded.", "host_band_edges_on_r²SCAN's_structure_with_the_mean_potentials_aligned": {"r²SCAN": {"valence_band_top_eV": 0.0, "conduction_band_bottom_eV": 3.9}, "HSE06": {"valence_band_top_eV": -0.68, "conduction_band_bottom_eV": 4.25}}, "host_static_permittivity_in_r²SCAN_principal_values": [17.3, 17.3, 17.3], "r²SCAN": {"moments_and_shares": "within VASP's atomic spheres", "nearest_atoms_of_the_replaced_atom_Å": {"O": [2.45, 2.45, 2.45, 2.45, 2.45, 2.45]}, "by_charge": {"+2": {"nearest_atoms_Å": {"O": [1.54, 1.54, 1.58, 1.58], "La": [3.26, 3.47]}, "guest_off_its_site_Å": 0.77, "largest_move_of_a_host_atom_Å": 1.17, "the_cell's_moment_μB": 0, "highest_filled_orbital": {"eV": 0.03, "percent_on_the_guest": 0}, "lowest_empty_orbital": {"eV": 3.85, "percent_on_the_guest": 1}}, "0": {"nearest_atoms_Å": {"O": [1.64, 1.65, 1.67, 3.38], "La": [3.31, 3.33]}, "guest_off_its_site_Å": 0.71, "largest_move_of_a_host_atom_Å": 0.64, "the_cell's_moment_μB": 0, "highest_filled_orbital": {"eV": 1.24, "percent_on_the_guest": 37}, "lowest_empty_orbital": {"eV": 4.1, "percent_on_the_guest": 2}}}}, "HSE06": {"moments_and_shares": "Hirshfeld's and Voronoi's, in our DFT code", "nearest_atoms_of_the_replaced_atom_Å": {"O": [2.45, 2.45, 2.45, 2.45, 2.45, 2.45]}, "by_charge": {"+2": {"nearest_atoms_Å": {"O": [1.53, 1.54, 1.58, 1.58], "La": [3.22, 3.46]}, "guest_off_its_site_Å": 0.83, "largest_move_of_a_host_atom_Å": 1.18, "the_cell's_moment_μB": 0, "highest_filled_orbital": {"eV": 0.02, "percent_on_the_guest": 0}, "lowest_empty_orbital": {"eV": 4.91, "percent_on_the_guest": 1}}, "0": {"nearest_atoms_Å": {"O": [1.64, 1.64, 1.67, 3.43], "La": [3.28, 3.3]}, "guest_off_its_site_Å": 0.75, "largest_move_of_a_host_atom_Å": 0.63, "the_cell's_moment_μB": 0, "highest_filled_orbital": {"eV": 1.38, "percent_on_the_guest": 47}, "lowest_empty_orbital": {"eV": 5.18, "percent_on_the_guest": 1}}}}, "DD-RSH-CAM": {"moments_and_shares": "Hirshfeld's and Voronoi's, in our DFT code", "nearest_atoms_of_the_replaced_atom_Å": {"O": [2.45, 2.45, 2.45, 2.45, 2.45, 2.45]}, "by_charge": {"+2": {"nearest_atoms_Å": {"O": [1.52, 1.52, 1.56, 1.56], "La": [3.18, 3.44]}, "guest_off_its_site_Å": 0.88, "largest_move_of_a_host_atom_Å": 1.21, "the_cell's_moment_μB": 0, "highest_filled_orbital": {"eV": 0.0, "percent_on_the_guest": 0}, "lowest_empty_orbital": {"eV": 6.18, "percent_on_the_guest": 0}}, "0": {"nearest_atoms_Å": {"O": [1.61, 1.62, 1.64, 3.5], "La": [3.26, 3.28]}, "guest_off_its_site_Å": 0.81, "largest_move_of_a_host_atom_Å": 0.66, "the_cell's_moment_μB": 0, "highest_filled_orbital": {"eV": 1.84, "percent_on_the_guest": 52}, "lowest_empty_orbital": {"eV": 6.48, "percent_on_the_guest": 1}}}}}, "structure": {"host": {"relaxed_in": "r²SCAN", "relaxed_by": "our DFT code", "cell": {"a": 11.379}, "sites": [["La", "8a", 0, 0, 0], ["La", "24d", 0.2789, 0, 0.25], ["O", "48e", 0.102, 0.1393, 0.6285]], "starting_structure": "a calculated one from the Materials Project"}, "defect_in_r²SCAN": {"supercell_vectors_Å": [[0.0, 0.0, -11.379], [0.0, 11.379, 0.0], [11.379, 0.0, 0.0]], "the_16_nearest_atoms_from_the_guest_by_charge_Å": {"+2": [["O", -1.44, -0.33, 0.41], ["O", 0.42, 1.39, -0.51], ["O", 0.88, -0.4, 1.25], ["O", 0.47, -0.99, -1.14], ["La", 2.49, -2.1, 0.02], ["La", -0.43, -2.3, 2.56], ["La", 1.98, 0.56, -2.82], ["O", -2.29, 2.06, -1.93], ["O", -2.0, 2.51, 1.73], ["La", -0.6, -2.3, -3.16], ["La", 2.65, 0.62, 2.89], ["O", 1.1, -3.61, 1.23], ["O", 3.62, -0.67, -1.59], ["O", -1.68, -3.52, -1.42], ["La", -2.98, 0.73, 2.85], ["O", 3.54, 2.02, 1.18]], "0": [["O", 0.79, -0.55, 1.33], ["O", 0.89, 1.26, -0.59], ["O", 0.5, -1.18, -1.08], ["La", 2.31, -2.36, 0.21], ["La", 1.98, 0.22, -2.67], ["O", -2.52, -1.46, 1.72], ["O", -2.36, 1.73, -1.72], ["O", -2.07, 2.14, 1.92], ["La", -0.73, -2.57, 2.71], ["La", -0.7, 3.08, -2.3], ["La", -0.67, -2.61, -2.91], ["O", 3.59, -1.0, -1.39], ["La", 2.54, 0.27, 3.08], ["La", 2.21, 3.38, 0.32], ["O", 3.48, 1.68, 1.42], ["O", 0.95, -3.89, 1.41]]}}}, "notes": {"on all the methods": ["Charges from +2 to 0 were calculated, in a supercell of 80 atoms whose images lie 11.4 Å apart. There, at one mean-value k-point, away from Γ, VASP relaxed 48 defect structures with PBEsol, and then, with r²SCAN, the best at each charge that the defect held. A relaxation stops, often at its first step in the second functional, once it is predicted to gain under 4 meV more in the first or 8 meV in the second (16 after its first step), and that gain is counted. One that runs out of steps may have up to 50 meV left. The size correction (after Kumagai and Oba) uses a static permittivity of 17.3. Of the structures in PBEsol, 16 began from random distortions on the reported site, at charges of +2 and 0. Where PBEsol left other forms near the best there, the lowest few were relaxed in r²SCAN too. Last, four in PBEsol began from the best structure of a nearby charge, which led to a lower state at a charge of +1. That stage, with its finds carried to nearby charges, lowered the first supercell's own state by 0.34 eV at +1. Each of two sites of La had its own search through the charges. The numbers here are for the site La1, on which the defect costs least in r²SCAN, to within 0.05 eV, at a charge of 0.", "Much of the conduction-band bottom lies on La, whose 4f levels r²SCAN misplaces, so the defect's levels are less sure than usual. No run was made at a negative charge, since the search stops where PBEsol shows no level of the defect's own for more electrons, so such a state isn't ruled out.", "The levels on the other site are only for information, and are from r²SCAN's energies in the first supercell, counted from HSE06's valence-band top. On La2 it costs 0.56 eV less in mid-gap, and has (+2/0) at 3.66 eV.", "Only the nearest neighbours are listed, so longer bonds may be left out.", "An element's sites are numbered in the order in which the structure lists them.", "Every value leaves out spin–orbit coupling, which in r²SCAN hardly changes the host's gap.", "The host was relaxed with its symmetry kept. On a coarser k-mesh that both codes took, VASP's gap with the supercell's PAW files differs from our DFT code's in HSE06 by +0.018 eV (+0.4%), and in DD-RSH-CAM by −0.001 eV (+0.0%).", "DD-RSH-CAM's share of exact exchange comes from the electronic permittivity in r²SCAN, and wasn't made self-consistent. Fitted to the screening in the random-phase approximation on r²SCAN's bands, its inverse range is 1.35 Å⁻¹.", "The search can still miss a lower structure. In 91 settled defects of a random sample, twelve further random starting structures at each charge that they held lowered the least energy at some Fermi level by over 0.1 eV in 11, in r²SCAN's first supercell. The median of those falls was 0.4 eV (17% of the gap), and the largest 1.9 eV. Counting unstable charges too, 27 of 424 states fell by over 0.1 eV. This record's values include no such further random structures.", "At a charge of +1, the search's last stage replaced its earlier state, for a gain of under 0.5 eV. That earlier state could still be the lower in a larger supercell or a hybrid.", "To scale any error here, 0.1 eV is 2% of this crystal's gap in HSE06. The tests and other runs of ours that the methods' notes cite mostly used earlier builds of the programs."], "on r²SCAN": ["Aligned by the mean electrostatic potential, HSE06's valence-band top lies 0.67 eV below r²SCAN's, and its conduction-band bottom 0.35 eV above r²SCAN's, whose gap is 3.90 eV with the supercell's settings. Unless it is said below, a deep level stays put while those edges move, so its depth changes by that edge's shift.", "With r²SCAN, VASP also relaxed the states that are stable or nearly so in a larger supercell, of 160 atoms whose images lie 16.1 Å apart, and corrected them likewise. That changed their energies by +0.07 eV at +2, +0.02 eV at +1 and +0.04 eV at 0. The results include those changes, while the structures are the first cell's. Any other charge takes the change of the nearest one that was repeated. Counting from the valence-band top, the first cell alone gave (+2/0) at 3.30 eV.", "The level (+2/0) takes more than one electron at once (negative U), and there the charge +1 lies 0.62 eV higher.", "At a charge of +2, it has 4 O at 1.54 to 1.58 Å, where La had 6 O at 2.45 Å (of which 2 O are now 3.64 Å away), and lies 0.8 Å off the site, and 2 O atoms have moved 1.1 to 1.2 Å towards the defect's site. At a charge of 0, it has 3 O at 1.64 to 1.67 Å, where La had 6 O at 2.45 Å (of which 3 O are now 3.38 to 3.54 Å away), and lies 0.7 Å off the site.", "O₂ is taken as no richer than at 1000 K and 1 bar, and all else is at 0 K. With the Fermi level less than 1.63 eV above the valence-band top its energy is below zero, so it would form until it had pushed the Fermi level back.", "HSE06 often makes so wide a gap too narrow, by a few tenths of an eV or, in the widest, by over 2 eV, so levels may lie further from one edge or both than is given, and one just inside the true gap may be missed. The edges' error also passes into the formation energies of charged states, and of those with a shallow or localised carrier.", "The chemical potentials rest on energies at 0 K in r²SCAN, by our DFT code, of the elements, the host and any competing phases, each relaxed within its symmetry and searched for lower magnetic states in small cells. Those phases were picked from lists of known and predicted crystals by earlier calculations and learned potentials' estimates, so one may have been missed. Unmeasured cells that seem to be only the host with a little of the guest weren't counted.", "The potentials depend on a compound of which our lists have no measured structure. If it isn't really so stable, the defect would usually cost less."], "on HSE06": ["Our DFT code then relaxed the perfect cell and four of the defect's structures in HSE06, on the same lattice. The perfect cell's atoms moved by up to 0.01 Å, which gained 0.01 eV, and the defect's structures were given the same moves beforehand. The valence-band top and the gap of 4.94 eV are HSE06's by our DFT code for the crystal's own cell, whose atoms were relaxed likewise, but on a k-mesh and with its symmetry kept. That widened the gap by 0.02 eV.", "At each structure's end our DFT code searched for a lower electronic state, with the net spin free. The atoms were held in that search, so it can miss a state that is lower only once they have moved. For the states that count it found none more than 0.03 eV lower.", "With r²SCAN, VASP also relaxed the states that are stable or nearly so in a larger supercell, of 160 atoms whose images lie 16.1 Å apart, and corrected them likewise. That changed their energies by +0.07 eV at +2, +0.02 eV at +1 and +0.04 eV at 0. HSE06 wasn't run in that cell, and its energies at those charges are given the same changes. Any other charge takes the change of the nearest one that was repeated.", "As the Fermi level rises through the gap, the defect's charge goes from +2 to 0. (+2/0) lies 3.38 eV above the valence-band top and 1.57 eV below the conduction-band bottom. It takes more than one electron at once (negative U), and there the charge +1 lies 0.63 eV higher. No negative state was found to be stable in the gap.", "Counting from the valence-band top, the study from r²SCAN's energies, in HSE06's gap of 4.92 eV on r²SCAN's structure, has (+2/0) at 3.28 eV.", "At a charge of +2, it has 4 O at 1.53 to 1.58 Å, where La had 6 O at 2.45 Å (of which 2 O are now 3.71 Å away), and lies 0.8 Å off the site, and 2 O atoms have moved 1.1 to 1.2 Å towards the defect's site. At a charge of 0, it has 3 O at 1.64 to 1.67 Å, where La had 6 O at 2.45 Å (of which 3 O are now 3.43 to 3.61 Å away), and lies 0.8 Å off the site.", "The defect's own relaxation in HSE06 gained 0.04 eV at +2, 0.03 eV at +1 and 0.03 eV at 0.", "HSE06 often makes so wide a gap too narrow, by a few tenths of an eV or, in the widest, by over 2 eV, so levels may lie further from one edge or both than is given, and one just inside the true gap may be missed."], "on DD-RSH-CAM": ["Our DFT code then relaxed the perfect cell and four of the defect's structures in DD-RSH-CAM, on the same lattice. The perfect cell's atoms moved by up to 0.01 Å, which gained 0.02 eV, and the defect's structures were given the same moves beforehand. The valence-band top and the gap of 6.22 eV are DD-RSH-CAM's by our DFT code for the crystal's own cell, whose atoms were relaxed likewise, but on a k-mesh and with its symmetry kept. That widened the gap by 0.03 eV. DD-RSH-CAM's share of exact exchange falls from 100% at short range to 25% at long range, which is the inverse of the crystal's electronic permittivity, and is half way between at 0.4 Å.", "At each structure's end our DFT code searched for a lower electronic state, with the net spin free. The atoms were held in that search, so it can miss a state that is lower only once they have moved. For the states that count it found none more than 0.03 eV lower.", "With r²SCAN, VASP also relaxed the states that are stable or nearly so in a larger supercell, of 160 atoms whose images lie 16.1 Å apart, and corrected them likewise. That changed their energies by +0.07 eV at +2, +0.02 eV at +1 and +0.04 eV at 0. DD-RSH-CAM wasn't run in that cell, and its energies at those charges are given the same changes. Any other charge takes the change of the nearest one that was repeated.", "As the Fermi level rises through the gap, the defect's charge goes from +2 to 0. (+2/0) lies 4.44 eV above the valence-band top and 1.77 eV below the conduction-band bottom. It takes more than one electron at once (negative U), and there the charge +1 lies 0.43 eV higher. No negative state was found to be stable in the gap.", "Counting from the valence-band top, the study from r²SCAN's energies, in HSE06's gap of 4.9 eV, has (+2/0) at 3.28 eV. That puts (+2/0) 1.64 eV below HSE06's conduction-band bottom.", "At a charge of +2, it has 4 O at 1.52 to 1.56 Å, where La had 6 O at 2.45 Å (of which 2 O are now 3.76 to 3.80 Å away), and lies 0.9 Å off the site, and 2 O atoms have moved 1.1 to 1.2 Å towards the defect's site. At a charge of 0, it has 3 O at 1.61 to 1.64 Å, where La had 6 O at 2.45 Å (of which 3 O are now 3.50 to 3.69 Å away), and lies 0.8 Å off the site.", "The defect's own relaxation in DD-RSH-CAM gained 0.12 eV at +2, 0.11 eV at +1 and 0.10 eV at 0.", "The following capture's numbers are only for information, and aren't settled, since one of its two states isn't counted as stable. At a charge of 0 the defect can capture a hole from the valence-band top, which frees 4.01 eV. The atoms then rearrange, by 9.2 amu^½ Å in mass-weighted distance, and give 2.26 eV to phonons, so the emission peaks at 1.76 eV. Of that relaxation, 0.37 eV is the correction for the cell's size, mostly for the ions' polarisation beyond it. The motion and its forces are only those within the cell. An atom moves by 1.5 Å or more, even to the nearest copy of the final structure. By the forces that set off that motion, the phonons' mean energy is 63 meV, and so the Huang–Rhys factor is 36. That makes the band 0.89 eV wide at half its height in the cold, and 0.97 eV at 300 K. The two states' parabolas cross 0.34 eV up, which is the classical barrier to capture without light. Any error in DD-RSH-CAM's gap passes into these energies. This capture is at the level (+1/0), 4.01 eV above the valence-band top and 2.20 eV below the conduction-band bottom. That isn't among the levels above, since the state at a charge of +1 misses being stable by 0.43 eV where it comes nearest. In that state, with one unpaired electron and 63% of the atoms' spin on three La, it has 4 O at 1.50 to 1.56 Å, where La had 6 O at 2.45 Å (of which 2 O are now 3.77 Å away), and lies 0.9 Å off the site, and 2 O atoms have moved 1.1 to 1.3 Å towards the defect's site.", "In our tests on oxides of Zn, Cd or main-group metals, DD-RSH-CAM's gap was usually wider than the measured one, in nine of them by 0.7 eV on average. So this gap may be too wide, and levels may lie nearer one edge or both than is given."]}, "run_times": ["HSE06 single point, with a search for lower states, in our DFT code (80 atoms): 20 s on one H100.", "HSE06 relaxation, with a search for lower states, in our DFT code (80 atoms): 20 s on one H100.", "HSE06 band edges of the host in our DFT code (40 atoms): 65 s on 16 vCPUs (Intel Xeon).", "HSE06 relaxation of the host's own cell in our DFT code (40 atoms): 213 s on 8 vCPUs (Intel Xeon).", "HSE06 band edges of the host in our DFT code (40 atoms): 107 s on 8 vCPUs (AMD EPYC).", "HSE06 relaxation, with a search for lower states, in our DFT code, 4 runs (80 atoms): 775 to 4,469 s each on 8 vCPUs (AMD EPYC, Intel Xeon).", "DD-RSH-CAM single point, with a search for lower states, in our DFT code, 2 runs (80 atoms): 868 to 1,185 s each on 8 vCPUs (AMD EPYC, Intel Xeon).", "DD-RSH-CAM relaxation, with a search for lower states, in our DFT code, 6 runs (80 atoms): 792 to 6,692 s each on 8 vCPUs (AMD EPYC, Intel Xeon).", "DD-RSH-CAM band edges of the host in our DFT code (40 atoms): 56 s on 16 vCPUs (AMD EPYC).", "DD-RSH-CAM relaxation of the host's own cell in our DFT code (40 atoms): 200 s on 8 vCPUs (AMD EPYC).", "DD-RSH-CAM band edges of the host in our DFT code (40 atoms): 292 s on 8 vCPUs (Intel Xeon).", "HSE06 single point of a reference in our DFT code, 2 runs (4 atoms): 20 to 67 s each on 8 vCPUs (AMD EPYC).", "r²SCAN single point, with a search for lower states, in our DFT code, 3 runs (80 atoms): 114 to 204 s each on 8 vCPUs (AMD EPYC, Intel Xeon).", "r²SCAN single point of a reference in our DFT code, 2 runs (4 atoms): 3 to 5 s each on 8 vCPUs (AMD EPYC).", "G₀W₀ of the host in our DFT code (40 atoms): 53 s on 16 vCPUs (AMD EPYC).", "G₀W₀ of a doped supercell in our DFT code, 2 runs (80 atoms): 176 to 183 s each on 16 vCPUs (Intel Xeon)."]}